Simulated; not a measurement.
{"material": "amorphous SiO₂/largely crystalline HfO₂ with an oxide layer of 50% Mo and 50% Ta", "family": "dipole layers between amorphous silica and largely crystalline hafnia", "design": {"dopant": "Mo", "codopant": "Ta", "share": 50}, "added_cations_1e14_per_cm2": {"Mo": 3.63, "Ta": 3.63}, "method": "Learned potentials made this structure. NEP89 quenched the two films, and PET-MAD relaxed them, and then, with every mass set to 25 u, melted the middle of the stack at 5000 K, held it at 3200 K for 4.5 ps, cooled it to 1400 K in 9 ps and then to 100 K, and relaxed it. r²SCAN at 500 eV (PAW, Γ point, dipole correction) then relaxed it for up to 12 steps, towards 0.12 eV/Å. Atoms tagged 0 stayed where the potentials put them, and those tagged 2 moved as one body. The undoped stacks' and crystalline oxides' values were calculated beforehand in the DFT code, with the same PAW files. A threshold shift is the vacuum step of a blank, which is the same stack with a layer of HfO₂, less this stack's.", "check_against_measurements": "This method missed its check: for six elements, differences between mean shifts were 0.32 V off, where 0.25 was allowed and predicting no change gives 0.44. That supports a large change's direction, and not its size. The other quantities are unchecked. No measured shift was compared for Mo.", "limits": "There is no silicon channel, gate metal or fixed charge, and the layer was put at the interface by hand. The potentials have no explicit long-range electrostatics. PET-MAD's energies favour large dipoles more than r²SCAN's do, so it probably exaggerates differences between layers. The slab's free faces can set its gap. The melt's height is fixed by an assumed volume for each oxide, which the added thickness mostly repeats.", "note": "This is one small glass. Its step scatters from glass to glass by 0.6 to 1.2 V, depending on the layer, so only the mean of many is a prediction. A state's shares are as the DFT code divides it among the atoms, and another division would give other shares.", "zero_of_the_shifts": "The blank only adds HfO₂ to HfO₂, which should shift nothing, yet its vacuum step lies 0.26 ± 0.05 V from that of the stack with no layer, for an unknown cause. So the zero of these shifts is unsure by about that much, and those from the blank were mostly more negative than the measured ones.", "threshold_shift_of_all_cells_V": {"mean": -0.344, "standard_error": 0.074, "cells": 125, "mean_from_the_stack_with_no_layer": -0.078}, "r2SCAN": {"vacuum_step_hafnia_less_silica_eV": -0.875, "slab_gap_eV": 2.417, "highest_filled_state_shares": {"O": 0.94, "Si": 0.0, "Hf": 0.05, "Ta": 0.0, "Mo": 0.0}, "lowest_empty_state_shares": {"O": 0.38, "Si": 0.0, "Hf": 0.04, "Ta": 0.01, "Mo": 0.57}, "threshold_shift_V": -0.401, "largest_force_left_eV_per_angstrom": 0.105, "dopants": {"Mo": {"effective_coordination_number": 4.05, "oxygen_bond_angstrom": 1.805, "share_of_its_oxygens_on_Si": 0.06, "share_of_its_oxygens_on_Hf": 0.67}, "Ta": {"effective_coordination_number": 5.19, "oxygen_bond_angstrom": 1.943, "share_of_its_oxygens_on_Si": 0.27, "share_of_its_oxygens_on_Hf": 0.64}}, "Si_O_Si_bridges": 44, "oxygens_on_one_Si": 8, "O_O_bonds": 0}, "structure_from_the_learned_potentials": {"cell_angstrom": [10.5, 10.5, 30.0], "elements": "O O O O O O Si O Si Si Si O O O O O Si Si Si O O O O O O Si Si Si O O O Si O O O O Si O O O O Si O O O O Si Si O O Si Si O O Si O O O O O Si Si Si Si O O O Si O O O Si O O Hf O O Hf Hf Hf O O O Hf O O O O Hf O O O Hf O O Hf O O O O Hf O Hf O O Hf O O O O O O Hf Hf Hf O Hf Hf O O O Hf Hf O Hf O O O Hf O Hf O O O O O O O O Hf Hf O O Hf O Ta Mo O O O O Mo O O Ta O O Mo O Ta O O O Ta O O O O O O O O Mo O", "tags": "010001100100101110101101100111011110100001101111011100001100000110101010222211121121122122122121222111221222211122111111122211121211212121222211111111111111111111111111111111", "positions_angstrom": [[2.609, 7.785, 8.168], [8.975, 6.218, 13.912], [5.663, 5.964, 8.385], [4.306, 8.141, 6.22], [8.296, 1.01, 6.057], [10.313, 8.139, 12.649], [6.751, 9.557, 13.922], [8.242, 5.737, 7.38], [5.286, 4.387, 8.319], [9.446, 2.868, 11.162], [10.488, 8.053, 6.334], [6.395, 3.799, 7.31], [3.102, 1.313, 11.365], [2.153, 3.563, 5.6], [5.232, 3.913, 9.881], [1.652, 0.552, 9.276], [2.672, 1.694, 9.843], [8.825, 5.439, 5.894], [1.273, 7.286, 8.954], [3.838, 4.085, 7.657], [4.014, 1.532, 8.958], [4.605, 9.083, 18.626], [0.274, 1.742, 5.89], [7.957, 2.216, 11.14], [1.34, 7.836, 10.469], [6.728, 1.001, 6.387], [0.624, 3.317, 6.134], [4.644, 7.954, 12.304], [7.727, 6.937, 9.642], [10.1, 9.654, 10.373], [6.477, 1.127, 8.015], [5.31, 0.565, 8.963], [9.685, 3.461, 12.679], [5.755, 8.268, 13.496], [6.023, 10.153, 15.215], [6.797, 8.0, 7.404], [0.83, 4.14, 9.221], [1.538, 8.068, 5.816], [9.853, 0.628, 8.084], [2.889, 5.972, 6.145], [6.051, 10.086, 5.963], [0.568, 8.872, 11.431], [10.338, 1.622, 10.676], [4.785, 4.361, 5.24], [5.439, 7.106, 11.159], [2.003, 3.167, 9.801], [3.078, 10.451, 12.226], [0.049, 0.479, 9.545], [9.567, 6.902, 5.596], [9.946, 4.026, 10.116], [7.024, 6.663, 11.058], [8.888, 7.701, 13.234], [9.976, 4.324, 5.564], [4.895, 9.647, 8.285], [7.15, 6.618, 8.197], [6.222, 2.207, 5.403], [1.583, 9.872, 12.188], [1.26, 5.686, 9.166], [7.487, 4.775, 5.131], [0.604, 3.731, 7.688], [3.409, 4.463, 6.123], [5.507, 8.925, 6.966], [6.265, 3.812, 5.689], [6.708, 1.312, 11.654], [5.982, 0.548, 10.436], [0.049, 7.833, 7.986], [6.986, 0.176, 12.77], [2.859, 7.511, 6.585], [3.482, 4.282, 12.102], [9.984, 9.557, 5.985], [8.183, 8.816, 14.178], [9.77, 0.587, 6.478], [8.933, 3.699, 22.855], [1.94, 8.95, 22.862], [7.183, 10.363, 23.34], [3.683, 1.304, 24.869], [0.133, 2.619, 20.601], [0.471, 1.006, 19.509], [2.11, 3.709, 20.667], [5.435, 2.45, 24.443], [1.577, 4.634, 19.003], [9.335, 8.994, 16.566], [3.689, 8.995, 24.82], [8.992, 9.165, 20.643], [9.228, 4.87, 19.058], [1.936, 6.228, 23.052], [7.186, 6.554, 24.864], [3.609, 9.838, 21.164], [7.185, 5.113, 23.339], [1.936, 3.7, 22.858], [7.005, 4.922, 21.177], [5.438, 3.697, 22.856], [3.684, 10.362, 23.344], [2.195, 7.046, 19.889], [8.935, 8.948, 22.858], [5.601, 6.418, 15.212], [0.186, 6.554, 24.867], [5.434, 0.976, 23.055], [7.185, 1.305, 24.865], [6.816, 7.692, 16.539], [1.812, 8.76, 20.745], [6.881, 10.121, 17.7], [8.934, 2.451, 24.44], [3.686, 3.745, 24.814], [5.308, 7.172, 20.391], [1.937, 7.699, 24.444], [1.936, 0.977, 23.054], [0.184, 1.305, 24.867], [3.687, 6.552, 24.865], [0.576, 3.779, 15.66], [7.183, 9.91, 21.183], [2.524, 1.903, 19.923], [0.185, 10.364, 23.343], [3.686, 5.113, 23.338], [7.96, 4.341, 17.384], [0.296, 5.054, 21.221], [3.59, 0.625, 18.71], [3.063, 5.373, 13.696], [0.269, 10.212, 21.203], [4.729, 2.559, 15.115], [7.766, 2.36, 20.311], [5.436, 7.7, 24.44], [1.935, 2.45, 24.442], [0.184, 8.996, 24.818], [5.392, 9.279, 20.536], [6.712, 5.536, 18.767], [3.813, 10.362, 16.644], [8.935, 0.974, 23.052], [7.253, 1.291, 18.732], [5.434, 8.948, 22.856], [4.698, 3.806, 16.986], [4.441, 4.604, 18.806], [5.436, 6.225, 23.05], [5.365, 5.347, 13.444], [7.183, 8.996, 24.815], [6.307, 4.936, 16.276], [7.185, 3.747, 24.816], [2.045, 1.778, 15.182], [0.182, 3.747, 24.814], [0.185, 5.115, 23.34], [8.936, 7.7, 24.443], [8.936, 6.227, 23.053], [3.628, 2.153, 17.37], [8.945, 3.786, 20.742], [3.85, 5.176, 15.57], [5.348, 4.2, 11.806], [5.543, 5.444, 20.087], [5.744, 2.457, 12.326], [9.819, 1.188, 15.132], [3.422, 7.172, 13.005], [5.389, 0.77, 19.611], [8.716, 7.704, 17.427], [1.087, 5.321, 13.761], [7.054, 5.101, 11.438], [5.478, 9.118, 16.862], [10.436, 7.72, 20.721], [1.861, 9.992, 19.129], [10.237, 2.285, 16.326], [3.637, 0.26, 13.723], [9.903, 4.574, 14.193], [9.127, 0.192, 19.287], [7.885, 7.605, 11.996], [8.698, 3.721, 15.472], [0.547, 6.137, 19.518], [8.139, 8.049, 19.165], [4.103, 9.328, 11.653], [8.9, 2.434, 17.663], [10.459, 7.188, 18.077], [0.808, 1.49, 17.554], [8.761, 6.077, 16.614], [4.415, 7.779, 15.952], [6.411, 2.87, 17.726], [3.624, 1.211, 15.338], [3.811, 4.815, 21.179]]}, "structure_after_r2SCAN": {"cell_angstrom": [10.5, 10.5, 30.0], "elements": "O O O O O O Si O Si Si Si O O O O O Si Si Si O O O O O O Si Si Si O O O Si O O O O Si O O O O Si O O O O Si Si O O Si Si O O Si O O O O O Si Si Si Si O O O Si O O O Si O O Hf O O Hf Hf Hf O O O Hf O O O O Hf O O O Hf O O Hf O O O O Hf O Hf O O Hf O O O O O O Hf Hf Hf O Hf Hf O O O Hf Hf O Hf O O O Hf O Hf O O O O O O O O Hf Hf O O Hf O Ta Mo O O O O Mo O O Ta O O Mo O Ta O O O Ta O O O O O O O O Mo O", "tags": "010001100100101110101101100111011110100001101111011100001100000110101010222211121121122122122121222111221222211122111111122211121211212121222211111111111111111111111111111111", "positions_angstrom": [[2.609, 7.785, 8.168], [8.97, 6.259, 13.843], [5.663, 5.964, 8.385], [4.306, 8.141, 6.22], [8.296, 1.01, 6.057], [10.315, 8.198, 12.645], [6.759, 9.621, 13.863], [8.242, 5.737, 7.38], [5.286, 4.387, 8.319], [9.43, 2.893, 11.103], [10.488, 8.053, 6.334], [6.395, 3.799, 7.31], [3.111, 1.356, 11.336], [2.153, 3.563, 5.6], [5.258, 3.9, 9.871], [1.653, 0.568, 9.263], [2.673, 1.718, 9.814], [8.825, 5.439, 5.894], [1.274, 7.295, 8.954], [3.838, 4.085, 7.657], [4.002, 1.541, 8.91], [4.626, 9.162, 18.556], [0.274, 1.742, 5.89], [7.939, 2.254, 11.048], [1.33, 7.854, 10.465], [6.728, 1.001, 6.387], [0.624, 3.317, 6.134], [4.651, 8.012, 12.22], [7.757, 6.942, 9.623], [10.102, 9.679, 10.368], [6.477, 1.127, 8.015], [5.297, 0.574, 8.95], [9.679, 3.475, 12.615], [5.746, 8.36, 13.413], [6.038, 10.234, 15.153], [6.797, 8.0, 7.404], [0.833, 4.158, 9.209], [1.538, 8.068, 5.816], [9.853, 0.628, 8.084], [2.889, 5.972, 6.145], [6.051, 10.086, 5.963], [0.578, 8.909, 11.424], [10.337, 1.647, 10.654], [4.785, 4.361, 5.24], [5.458, 7.15, 11.096], [2.006, 3.189, 9.787], [3.099, 10.482, 12.176], [0.053, 0.496, 9.537], [9.567, 6.902, 5.596], [9.932, 4.05, 10.067], [7.04, 6.697, 11.036], [8.885, 7.751, 13.2], [9.976, 4.324, 5.564], [4.895, 9.647, 8.285], [7.15, 6.618, 8.197], [6.222, 2.207, 5.403], [1.599, 9.912, 12.164], [1.277, 5.697, 9.165], [7.487, 4.775, 5.131], [0.604, 3.731, 7.688], [3.409, 4.463, 6.123], [5.507, 8.925, 6.966], [6.265, 3.812, 5.689], [6.71, 1.356, 11.615], [5.951, 0.582, 10.427], [0.049, 7.833, 7.986], [7.043, 0.226, 12.716], [2.859, 7.511, 6.585], [3.503, 4.323, 12.064], [9.984, 9.557, 5.985], [8.167, 8.849, 14.146], [9.77, 0.587, 6.478], [8.977, 3.787, 22.747], [1.984, 9.038, 22.754], [7.227, 10.451, 23.232], [3.727, 1.392, 24.761], [0.164, 2.721, 20.484], [0.494, 1.101, 19.406], [2.127, 3.793, 20.563], [5.479, 2.538, 24.335], [1.63, 4.721, 18.896], [9.385, 9.049, 16.463], [3.733, 9.083, 24.712], [9.03, 9.262, 20.537], [9.264, 4.95, 18.941], [1.98, 6.316, 22.944], [7.23, 6.642, 24.756], [3.645, 9.946, 21.052], [7.229, 5.201, 23.23], [1.98, 3.788, 22.749], [7.06, 5.036, 21.068], [5.482, 3.785, 22.748], [3.728, 10.45, 23.235], [2.249, 7.155, 19.763], [8.979, 9.036, 22.75], [5.606, 6.495, 15.149], [0.231, 6.642, 24.758], [5.478, 1.064, 22.946], [7.23, 1.393, 24.756], [6.84, 7.767, 16.472], [1.856, 8.858, 20.637], [6.91, 10.186, 17.645], [8.978, 2.539, 24.332], [3.73, 3.833, 24.706], [5.363, 7.275, 20.293], [1.981, 7.787, 24.336], [1.98, 1.065, 22.946], [0.229, 1.393, 24.759], [3.731, 6.64, 24.757], [0.618, 3.763, 15.471], [7.227, 10.01, 21.066], [2.547, 2.003, 19.806], [0.229, 10.452, 23.234], [3.73, 5.201, 23.23], [7.977, 4.418, 17.299], [0.339, 5.157, 21.108], [3.613, 0.701, 18.629], [3.063, 5.438, 13.632], [0.31, 10.305, 21.094], [4.681, 2.65, 14.988], [7.811, 2.468, 20.206], [5.48, 7.788, 24.332], [1.979, 2.538, 24.334], [0.228, 9.084, 24.71], [5.432, 9.372, 20.452], [6.764, 5.643, 18.677], [3.844, 10.424, 16.581], [8.979, 1.062, 22.944], [7.269, 1.372, 18.658], [5.478, 9.036, 22.747], [4.714, 3.869, 16.882], [4.488, 4.747, 18.66], [5.48, 6.313, 22.942], [5.384, 5.414, 13.386], [7.227, 9.084, 24.706], [6.326, 5.012, 16.195], [7.229, 3.835, 24.708], [2.043, 1.727, 15.075], [0.226, 3.835, 24.705], [0.229, 5.203, 23.231], [8.98, 7.788, 24.335], [8.98, 6.315, 22.944], [3.647, 2.212, 17.256], [8.976, 3.898, 20.642], [3.855, 5.263, 15.493], [5.367, 4.222, 11.789], [5.576, 5.545, 19.982], [5.77, 2.486, 12.332], [9.775, 1.194, 15.067], [3.439, 7.23, 12.937], [5.415, 0.873, 19.524], [8.74, 7.769, 17.325], [1.088, 5.395, 13.642], [7.069, 5.136, 11.417], [5.502, 9.19, 16.802], [10.485, 7.815, 20.593], [1.885, 10.082, 19.026], [10.226, 2.325, 16.216], [3.706, 0.269, 13.652], [9.926, 4.622, 14.094], [9.16, 0.287, 19.188], [7.888, 7.666, 11.957], [8.742, 3.786, 15.402], [0.609, 6.234, 19.405], [8.199, 8.133, 19.063], [4.087, 9.359, 11.538], [8.907, 2.503, 17.56], [10.484, 7.247, 17.962], [0.819, 1.562, 17.44], [8.781, 6.145, 16.504], [4.438, 7.854, 15.897], [6.426, 2.943, 17.634], [3.647, 1.251, 15.256], [3.858, 4.907, 21.05]]}, "run_times": ["melt and quench of 2 cells with the learned potential PET-MAD, 64 runs (174 atoms): 3,138 to 5,772 s each on 4 vCPUs (AMD EPYC, Intel Xeon).", "r²SCAN relaxation, 128 runs (174 atoms): 139 to 947 s each on 16 vCPUs (AMD EPYC, Intel Xeon).", "HSE06 single point, 4 runs (174 atoms): 534 to 1,585 s each on 16 vCPUs (AMD EPYC, Intel Xeon)."]}